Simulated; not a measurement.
{"fragment": "MoHCp(CO)3", "formula": "MoC8H6O3", "covered_by": "O*, 20 in the cell, or 11.4 a nm²", "abbreviations": {"Cp": "cyclopentadienyl, C5H5"}, "face": "Mo(110)", "about": "Part of a network of reactions for the thermal atomic layer deposition of Mo on itself. The slab was cut from the crystal at rev-vdW-DF2's lattice (a = 3.149 Å), and is 6.7 Å thick, with its lowest 50% of atoms held. In rev-vdW-DF2's tests of this slab with Cl, CO and an adatom, a finer k-mesh than the energies' moved an energy of adsorption by up to 0.03 eV (1.5%), a wider cell (where the site was the same) by 0.02 eV (0.8%), and more held layers by 0.02 eV (0.9%), where the percentages are of those energies' mean size. ", "method": "Plane-wave PAW DFT in our DFT code. rev-vdW-DF2 made the structures and vibrations, from starts that learned potentials proposed, and r²SCAN+rVV10, optB88-vdW and RPBE are single points on those structures. optB88-vdW is close kin to rev-vdW-DF2, so their agreement shows little. RPBE has no dispersion, so it binds large fragments too weakly, to the slab and to each other. A star marks what is adsorbed. Energies are electronic, with no zero-point energy unless they say so. PET-MAD ran with D3 dispersion. The slab is Mo100, with its lowest 50 atoms held, in a cell of 1.75 nm² by 27.5 Å, with a dipole correction. Its k-mesh is 2×2 shifted for structures and 3×3 for energies, which are extrapolated from a Gaussian smearing of 0.2 eV. Each energy had a search for lower electronic states. rev-vdW-DF2's also tested for a magnet, and the other methods have spin only where it found one. In a bond or a structure the slab's atoms are marked (s) and the layer's (l), and z is from the slab's highest atom under the layer alone. Atoms count as bonded within 1.22 times the sum of their covalent radii plus 0.1 Å, and hollows of different stacking aren't told apart. Wavenumbers are with the slab held still, so by the reduced mass the stretch of a bond to one of its atoms is too low, by up to about half where that atom is much the lighter. The layer is held still too, so the stretch of a heavy atom's bond to one of its light atoms can be several times too low. The layer's copies are spectators, and whatever the equation names is added to them. Every structure has that same count, which stay whole on the slab but are arranged anew, and its energy is taken against the layer alone, as its own search arranged it, which needn't be the lowest way. What is added can squeeze the spectators into the rest of a small cell, which can cost more than on a wide face at this coverage. Only a metal atom that is added, bare or in a complex, may bond to spectators, and not if one of its ligands is their like. Any other bond to one counts as another species, and so as another step. Whether such a layer would form, or last at a process's temperature, isn't tested here.", "the_layer_alone_in_rev-vdW-DF2": {"copies_by_their_bonds": {"O to 3 Mo": 16, "O to 4 Mo": 4}}, "known_errors": ["Against 9 binding energies of H, O and small molecules on Ru, Rh and Ir, derived from measurements, the mean absolute error was 0.33 eV (29% of the mean size) in rev-vdW-DF2, 0.49 (43%) in r²SCAN+rVV10, 0.33 (29%) in optB88-vdW and 0.29 (25%) in RPBE. In rev-vdW-DF2, all of them were too strong. RPBE's error is mostly that of NH₃ and two alkanes, which it binds too weakly or not at all. In rev-vdW-DF2, 7 differences between them of over 0.2 eV (0.61 on average) were 25% off, and 100% had the right sign. So rev-vdW-DF2 missed our pass mark (0.2 eV and 25%, with differences under 50% off and 85% right in sign). Trends between faces are barely tested. No measured case had a halogen, a precursor or a large ligand, or was on Mo or a compound.", "In all 26 whole reactions that were checked against tabulated enthalpies (of metal halides, carbonyls and RuO₄), all four methods put the way from the gaseous precursor to the film too far uphill, by a mean 1.6 to 1.9 eV a molecule (47% to 57% of the mean size). Their spread doesn't show this error, and how it's shared among the steps is unknown.", "That check is of clean faces. Among spectators only two values were checked, water's binding among O on Ru and CO's barrier to burning among O on Rh (with 0.44 of a layer, against the measured 0.5), and the mean absolute error was 0.18 eV (20% of the mean size) in rev-vdW-DF2, 0.33 (37%) in r²SCAN+rVV10, 0.18 (21%) in optB88-vdW and 0.27 (30%) in RPBE. These are too few for a pass.", "A lower arrangement may exist. A fragment that is no step's reactant has seldom had such a start.", "Of 161 random states and tops on covered faces, a search twice as long from another seed found one lower by over 0.1 eV for 29 (18%), by 1.12 eV at most, and only a higher one for 25. It found one for 1 of the 2 that had none.", "In 14 random cases with no spin in the narrower cells, VASP's r²SCAN+rVV10 gave the saddles' heights over their two ends within 0.008 eV of this program's on average (1.0% of their mean size), and 0.04 eV at worst."], "search": "The learned potential PET-MAD relaxed 56 starts, and then 32 changes to the lowest. The starts brought the free molecule down onto the layer or into a hole in it, or took its poses from the clean face, so a lower form may lie behind a barrier. Some were set aside, as it broke up (11 starts). Another learned potential relaxed the lowest again. DFT relaxed 6 of the proposed structures.", "reaction": "MoHCp(CO)3(g) → MoHCp(CO)3*", "its_energy_eV": {"covered": {"rev-vdW-DF2": -2.89, "r²SCAN+rVV10": -3.38, "optB88-vdW": -2.78, "RPBE": -0.39, "range": "2.99 eV, 127% of their mean size (0.60 eV without RPBE)", "signs": "agree"}, "clean": {"rev-vdW-DF2": -5.47, "r²SCAN+rVV10": -5.98, "optB88-vdW": -5.23, "RPBE": -2.89}}, "rise_from_the_clean_face_eV": {"rev-vdW-DF2": 2.58, "r²SCAN+rVV10": 2.6, "optB88-vdW": 2.45, "RPBE": 2.5, "range": "0.15 eV, 6% of their mean size (0.15 eV without RPBE)", "signs": "agree"}, "entrance": "PET-MAD pressed the molecule through the layer onto the slab and lifted it off in several ways, and DFT relaxed only the highest point of the lowest one or two, with the height of its centre held and springs that keep its bonds from stretching far, which can raise it. A point whose layer then moved by over 0.8 Å is passed over, so the easiest way in may be lower. It lay 2.9 Å from the slab, and at -0.38 eV against the free molecule in rev-vdW-DF2. So no clear barrier over the gas was seen, but the potential may hide one further in.", "in_rev-vdW-DF2": {"bonded": "Mo to 4 Mo; C to 3 Mo; O to 2 Mo; C to 1 Mo; H to 3 Mo", "bonded_on_the_clean_face": "Mo to 3 Mo; C to 3 Mo (×2); O to 2 Mo (×2); C to 2 Mo; O to 1 Mo; H to 1 Mo", "bonds_to_the_slab_Å": {"Mo1–Mo(s)": [2.84, 3.21, 3.23, 3.26], "C12–Mo(s)": [2.05, 2.2, 2.33], "O13–Mo(s)": [2.13, 2.23], "C16–Mo(s)": [2.55], "H18–Mo(s)": [1.86, 2.05, 2.13]}, "own_bonds_Å": {"Mo1–C2": 2.35, "Mo1–C4": 2.42, "C2–C4": 1.42, "Mo1–C6": 2.38, "C4–C6": 1.42, "Mo1–C8": 2.31, "C6–C8": 1.42, "Mo1–C10": 2.29, "C2–C10": 1.43, "C8–C10": 1.44, "Mo1–C12": 2.22, "C12–O13": 1.35, "Mo1–C14": 2.0, "C14–O15": 1.15, "Mo1–C16": 2.04, "C16–O17": 1.18}, "bader_charge_e": -1.16, "bader_charges_e": {"Mo1": 1.22, "C2": -0.11, "C4": -0.1, "C6": -0.1, "C8": -0.11, "C10": -0.12, "C12": -0.27, "O13": -1.02, "C14": 0.89, "O15": -1.07, "C16": 0.6, "O17": -1.07}, "work_function_eV": {"the_layer_alone": 6.07, "with_it": 5.38}, "wavenumbers_cm-1": "43 56 62 71 109 112 120 138 155 173 301 308 320 331 348 361 378 415 423 432 451 486 512 540 589 594 635 810 819 823 842 858 875 922 954 995 1002 1047 1054 1071 1110 1246 1350 1352 1406 1413 1415 1803 2004 3131 3138 3146 3148 3156", "to_the_nearest_spectators_Å": ["H5–O(l) 2.45", "H5–O(l) 2.49", "O13–O(l) 2.55"], "structure_Å": "Mo1 0.00 0.00 2.37; C2 1.03 -1.47 3.90; H3 2.09 -1.71 3.82; C4 -0.04 -2.22 3.34; H5 0.05 -3.16 2.80; C6 -1.27 -1.56 3.65; H7 -2.26 -1.88 3.35; C8 -0.96 -0.41 4.44; H9 -1.69 0.28 4.86; C10 0.47 -0.35 4.59; H11 1.02 0.39 5.15; C12 -1.89 0.21 1.23; O13 -3.18 0.26 1.62; C14 -0.26 1.85 3.09; O15 -0.33 2.82 3.70; C16 1.91 0.70 2.23; O17 2.91 1.01 2.78; H18 0.50 -1.73 1.00; Mo(s) -0.70 -0.96 -0.20; Mo(s) -1.33 1.77 0.02; Mo(s) 2.00 -0.83 -0.07; Mo(s) 1.28 1.70 -0.03; Mo(s) -3.38 -1.10 0.00; Mo(s) -4.18 1.56 0.11; Mo(s) 0.15 -3.51 -0.10; O(l) -1.23 -4.41 1.13; O(l) 1.46 -4.36 1.14; O(l) -5.66 0.67 1.17"}, "doubts": ["Some of these results are doubtful; see the notes after them."], "notes_on_the_results": {"doubts": ["On PET-MAD 11 of 56 starts of MoHCp(CO)3* broke up, so it may split where it reaches the slab, as most of those starts put it in a ready hole in the layer. Its state is only the lowest that stayed whole.", "In rev-vdW-DF2 1 of 4 starts of MoHCp(CO)3* on the clean face didn't stay as they were. The lowest of those became MoCp(CO)3* + H*, 1.11 eV below the given state, which may be short-lived.", "On PET-MAD 49 of 112 starts of MoHCp(CO)3* on the clean face broke up, so it may split as it lands. Its state is only the lowest that stayed whole."]}, "run_times": ["a search for a fragment's layers with the learned potential PET-MAD (137 atoms): 3,365 s on 16 vCPUs (AMD EPYC).", "anneals by molecular dynamics, and relaxations with a learned potential, and not DFT (120 atoms): 127 s on one shared H100.", "relaxations with a learned potential, and not DFT, 2 runs (120 to 138 atoms): 2 s each on one shared H100.", "rev-vdW-DF2 relaxation of a slab in our DFT code, 10 runs (120 to 138 atoms): 97 to 3,717 s each on 16 vCPUs (AMD EPYC, Intel Xeon).", "rev-vdW-DF2 single point on a slab in our DFT code, with a search for lower electronic states, 2 runs (120 atoms): 64 to 420 s each on 16 vCPUs (AMD EPYC).", "a search for a fragment's poses with the learned potential PET-MAD (118 atoms): 1,747 s on 16 vCPUs (AMD EPYC).", "a search for a fragment's poses among spectators with the learned potential PET-MAD (138 atoms): 1,302 s on 16 vCPUs (AMD EPYC).", "a run of our DFT code that needed more memory, 4 runs (120 to 138 atoms): 219 to 328 s each on 16 vCPUs (AMD EPYC, Intel Xeon).", "rev-vdW-DF2 single point on a slab in our DFT code, with a search for lower electronic states, 4 runs (120 to 138 atoms): 310 to 1,014 s each on 32 vCPUs (AMD EPYC, Intel Xeon).", "r²SCAN+rVV10 single point on a slab in our DFT code, with a search for lower electronic states, 3 runs (120 to 138 atoms): 389 to 1,639 s each on 16 vCPUs (AMD EPYC, Intel Xeon).", "optB88-vdW single point on a slab in our DFT code, with a search for lower electronic states, 3 runs (120 to 138 atoms): 140 to 148 s each on 16 vCPUs (AMD EPYC).", "RPBE single point on a slab in our DFT code, with a search for lower electronic states, 3 runs (120 to 138 atoms): 108 to 119 s each on 16 vCPUs (AMD EPYC).", "rev-vdW-DF2 force constants of an adsorbate by finite differences in our DFT code, 3 runs (138 atoms): 1,502 to 1,694 s each on 16 vCPUs (AMD EPYC).", "rev-vdW-DF2 relaxation with a molecule's height held in our DFT code, with the learned potential PET-MAD choosing the steps (138 atoms): 523 s on 16 vCPUs (AMD EPYC)."]}